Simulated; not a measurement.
{"formula": "Ag3NSeO3", "space_group": "R3c", "property": "core-level shift in X-ray photoemission", "of": {"line": "O 1s", "reference": "IrO₂, in space group 136"}, "method": {"name": "r²SCAN without spin–orbit coupling, with a core electron taken out of one atom in a supercell of 32 atoms, and the valence electrons relaxed (ΔSCF). Our own script subtracts the reference crystal's result", "program": "VASP 6.6.1, with our DFT code and pydefect 0.10.1 for a charged supercell's images", "known_error": "In our tests on 16 lines of oxides with a gap, 11 shifts were 0.4 to 1.5 eV above the measured ones, by 1.1 on average, and the others, which were Ti's and those of the narrow-gap Bi₂O₂Se, were up to 0.8 below them."}, "notes": ["The hole leaves the supercell charged. The screening part includes a correction of +0.52 eV for its periodic images, with the electrons' permittivity of 5.1 to 5.2 that our DFT code gives in r²SCAN.", "Counted from the valence band's top, as the known error's measurements of such crystals are too, a shift tells as much of that top as of the atom's charge. Counted from the Fermi level, as most spectra are, the line would lie higher by up to that top's real distance from the conduction band. The top is r²SCAN's, whose error differs between kinds of state, so a small shift between two crystals with unlike tops may be the functional's.", "A positive shift is a higher binding energy than the reference's. The initial-state part is from the level's depth in the ground state, and the screening part is positive where the hole is screened less well than in the reference. Satellites, vibrations and surfaces are left out.", "The level's depth is from the crystal's own cell, and the screening part from two runs of the supercell with the same settings, with the hole and without. There the hole's atom is a species of its own, and the others may have softer PAW files.", "The reference was calculated at its measured structure.", "The remaining notes are on the crystal's structure and ground state.", "r²SCAN puts Cu's and Ag's filled d levels too high, so such a compound's gap is typically 0.8 to 1.5 eV too narrow, and can close."], "values": {"binding_energy_from_the_valence_band_top_eV": 530.22, "binding_energy_shift_eV": 0.22, "initial_state_part_eV": -1.02, "screening_part_eV": 1.24, "counted_from": "the valence band's top", "reference_counted_from": "the Fermi level"}, "structure": {"cell": {"a": 8.462, "c": 11.555}, "sites": [["Ag", "18b", 0.0609, 0.2614, 0], ["N", "6a", 0, 0, 0.068], ["Se", "6a", 0, 0, 0.2174], ["O", "18b", 0.0733, 0.2086, 0.2726]], "relaxed_in": "r²SCAN", "starting_structure": "a measured one from the Crystallography Open Database"}, "ground_state": {"method": "r²SCAN", "program": "our DFT code", "energy_above_hull_meV_per_atom": 327, "magnetic_order": "none"}, "run_times": {"this_property": ["Our DFT code, r²SCAN DFPT permittivity and Born charges with their ground state (16 atoms, 175 k-points, 175-point k-mesh for the density and further k-points of its own for the field's response): 2.6 min on 16 vCPUs (Intel Xeon).", "pydefect, image-charge correction: 1 s on 4 vCPUs (Intel Xeon).", "Its runs, timed or not, include those on its reference."]}}